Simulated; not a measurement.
{"formula": "Ba3CuSb2O9", "space_group": "C2/m", "property": "magnetic ground state among collinear orders", "method": {"name": "r²SCAN", "program": "dft", "known_error": "On insulators without a U in our tests, it told rightly whether a magnet has a net moment or is an antiferromagnet in 124 of 135, missed measured ordered moments by 0.4 μB on average, and gave an order to 9 of 22 that really have none. Its competing phases and elements may have used any of our builds. Put on one zero, their energies agreed within 0.13 meV per atom in nine of ten, but about one magnetic run in fifty ended in another state."}, "notes": ["The moments are spins alone, and a site's is that within a sphere whose radius is about 0.4 of its atom's shortest bond.", "A label such as O3 counts that element's sites, in the structure's order.", "The values with spin–orbit coupling rest on a further run, with no atom moved and the spins started along c. All the others leave it out."], "caution": "Some of these results are doubtful; see the notes after them.", "structure": {"cell": {"a": 9.906, "b": 5.826, "c": 7.114, "beta": 92.2}, "sites": [["Ba", "2a", 0, 0, 0], ["Ba", "4i", 0.3355, 0, 0.3453], ["Cu", "2c", 0, 0, 0.5], ["Sb", "4i", 0.3297, 0, 0.8282], ["O", "2b", 0, 0.5, 0], ["O", "4e", 0.25, 0.25, 0], ["O", "4i", 0.1592, 0, 0.6755], ["O", "8j", 0.0933, 0.2584, 0.3222]], "relaxed_in": "r²SCAN", "starting_structure": "a calculated one from the Alexandria database"}, "values": {"magnetic_order": "antiferromagnetic", "kind_of_order_is_decided_in_this_method": true, "net_moment_μB_per_formula_unit": 0.0, "site_moments_μB": {"Cu": [0.68, -0.68], "O3": [0.04, -0.04]}, "with_spin_orbit": {"sizes_of_spin_moments_μB": {"Cu": 0.68}}, "without_it_on_the_same_k_points": {"sizes_of_spin_moments_μB": {"Cu": 0.68}}, "list_of_orders_from_another_structure_or_filling": [{"order": "parallel spins", "energy_meV_per_magnetic_atom": 0}, {"order": "spins opposed in none of the Cu–Cu pairs at 5.77 Å and all at 7.10 Å", "energy_meV_per_magnetic_atom": 0.9}, {"order": "spins opposed in 1/3 of the Cu–Cu pairs at 5.77 Å and all at 7.10 Å", "energy_meV_per_magnetic_atom": 42}, {"order": "spins opposed in 2/3 of the Cu–Cu pairs at 5.77 Å and all at 7.10 Å", "energy_meV_per_magnetic_atom": 84}, {"order": "the ground state's order (spins opposed in 2/3 of the Cu–Cu pairs at 5.77 Å and none at 7.10 Å)", "energy_meV_per_magnetic_atom": 86}]}, "ground_state": {"method": "r²SCAN", "program": "dft", "energy_above_hull_meV_per_atom": 7}, "notes_on_the_results": {"notes": ["By their coarse meshes of k-points, the list's energies can be several meV off.", "The runs in the list of orders had another structure, spin state or filling of the orbitals than the ground state, so their energies don't measure the coupling of its spins.", "In a separate calculation of its elastic constants at 0 K, a strain lowered the structure's energy, so it came out mechanically unstable. These values are for it undistorted.", "The crystal's relaxation began in space group P-3m1 with 15 atoms in the primitive cell, and didn't keep that symmetry.", "Spins are opposed in all of the Cu–Cu pairs at 5.75 Å and in none at 5.83 Å. The spins form alternating (100) layers, 4.9 Å apart.", "This is the lowest state found from six collinear starts. The list's distances and energies, per Cu, are from rougher runs with fewer k-points, on the structure to which parallel spins first relaxed. With the two compared states relaxed and with the full k-points, this state lies 13.7 meV per Cu below parallel spins. The list leaves out the state without moments, which lies at +258.", "This order ends lower than in the list, after a relaxation that strains the crystal by up to 2.3% and shifts atoms by up to 0.11 Å.", "Parallel spins gain 25 meV per Cu by a distortion that changes the crystal's symmetry, to which an opposed order led, and the comparison allows for that.", "The ground state's band edges weren't searched for again with spin–orbit coupling, so its gap with that may be too wide.", "Without a U, the gap in r²SCAN of a compound with moments on an open d shell can be several times too narrow."]}}